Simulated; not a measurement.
{"formula": "Cs2LiScCl6", "space_group": "R-3m", "property": "infrared spectrum", "method": {"name": "r²SCAN+rVV10, from the harmonic vibrations at Γ and the Born charges, with the response to a field in r²SCAN", "program": "dft", "known_error": "In our tests of r²SCAN on 200 measured infrared and Raman lines of 41 crystals, half of the frequencies were within 1.6% and nine in ten within 7%, soft ones worst, but no intensity was compared with a measurement."}, "notes": ["By symmetry, the optical modes are 7A1g + 9Eg, seen in Raman spectra alone; 8A2u + 10Eu, seen in infrared spectra alone; and 2A1u + 2A2g, seen in neither.", "Only a few kinds of bond are examined in naming a mode's motion, so it may also stretch others.", "The lines are at their harmonic, transverse frequencies. Stability away from Γ wasn't calculated. Intensities are areas, averaged over directions and for a mole of the formula as it's written. A relative one has the largest as 100, and is null where symmetry forbids the line. Brackets give the direction of the field that is absorbed. Only the main shares of the kinetic energy are given.", "The remaining notes are on the crystal's structure and ground state.", "The gap of a halide in r²SCAN+rVV10 is typically 25 to 35% too narrow, by our tests."], "values": {"infrared_active_lines": 18, "strongest_line_cm-1": 286, "its_intensity_km_per_mol": 817, "total_intensity_km_per_mol": 2452, "highest_polar_longitudinal_frequency_cm-1": 366, "lines": [{"frequency_cm-1": 41, "symmetry": "Eu (⊥ c)", "relative_intensity": 0, "raman_active": false, "kinetic_energy": "Cs 63%, Cl 29%"}, {"frequency_cm-1": 47, "symmetry": "Eg", "relative_intensity": null, "raman_active": true, "kinetic_energy": "Cs 63%, Cl 37%"}, {"frequency_cm-1": 53, "symmetry": "A1g", "relative_intensity": null, "raman_active": true, "kinetic_energy": "Cs 99%"}, {"frequency_cm-1": 54, "symmetry": "A2u (∥ c)", "relative_intensity": 0, "raman_active": false, "kinetic_energy": "Cs 99%"}, {"frequency_cm-1": 57, "symmetry": "Eg", "relative_intensity": null, "raman_active": true, "kinetic_energy": "Cs 94%"}, {"frequency_cm-1": 57, "symmetry": "A1g", "relative_intensity": null, "raman_active": true, "kinetic_energy": "Cs 99%"}, {"frequency_cm-1": 68, "symmetry": "A2g", "relative_intensity": null, "raman_active": false, "kinetic_energy": "Cl 100%", "motion": "turns ScCl₆ groups"}, {"frequency_cm-1": 68, "symmetry": "Eg", "relative_intensity": null, "raman_active": true, "kinetic_energy": "Cl 66%, Cs 34%", "motion": "turns ScCl₆ groups"}, {"frequency_cm-1": 70, "symmetry": "A2u (∥ c)", "relative_intensity": 6, "raman_active": false, "kinetic_energy": "Cs 50%, Cl 39%"}, {"frequency_cm-1": 77, "symmetry": "Eu (⊥ c)", "relative_intensity": 0, "raman_active": false, "kinetic_energy": "Cl 52%, Cs 35%"}, {"frequency_cm-1": 79, "symmetry": "Eu (⊥ c)", "relative_intensity": 15, "raman_active": false, "kinetic_energy": "Cs 48%, Cl 42%"}, {"frequency_cm-1": 84, "symmetry": "Eg", "relative_intensity": null, "raman_active": true, "kinetic_energy": "Cl 94%", "motion": "turns ScCl₆ groups"}, {"frequency_cm-1": 87, "symmetry": "A2g", "relative_intensity": null, "raman_active": false, "kinetic_energy": "Cl 100%", "motion": "turns ScCl₆ groups"}, {"frequency_cm-1": 100, "symmetry": "A1u", "relative_intensity": null, "raman_active": false, "kinetic_energy": "Cl 100%", "motion": "bends ScCl₆ groups"}, {"frequency_cm-1": 106, "symmetry": "A2u (∥ c)", "relative_intensity": 1, "raman_active": false, "kinetic_energy": "Cl 76%, Sc 23%", "motion": "shifts ScCl₆ groups"}, {"frequency_cm-1": 111, "symmetry": "Eu (⊥ c)", "relative_intensity": 0, "raman_active": false, "kinetic_energy": "Cl 94%", "motion": "bends ScCl₆ groups"}, {"frequency_cm-1": 112, "symmetry": "A1u", "relative_intensity": null, "raman_active": false, "kinetic_energy": "Cl 100%", "motion": "bends ScCl₆ groups"}, {"frequency_cm-1": 124, "symmetry": "Eu (⊥ c)", "relative_intensity": 0, "raman_active": false, "kinetic_energy": "Cl 98%", "motion": "bends ScCl₆ groups"}, {"frequency_cm-1": 147, "symmetry": "Eu (⊥ c)", "relative_intensity": 17, "raman_active": false, "kinetic_energy": "Cl 56%, Li 22%, Sc 22%", "motion": "bends ScCl₆ groups"}, {"frequency_cm-1": 150, "symmetry": "A1g", "relative_intensity": null, "raman_active": true, "kinetic_energy": "Cl 99%", "motion": "bends ScCl₆ groups"}, {"frequency_cm-1": 152, "symmetry": "Eg", "relative_intensity": null, "raman_active": true, "kinetic_energy": "Cl 98%", "motion": "bends ScCl₆ groups"}, {"frequency_cm-1": 157, "symmetry": "Eg", "relative_intensity": null, "raman_active": true, "kinetic_energy": "Cl 97%", "motion": "bends ScCl₆ groups"}, {"frequency_cm-1": 160, "symmetry": "A2u (∥ c)", "relative_intensity": 27, "raman_active": false, "kinetic_energy": "Cl 59%, Sc 31%", "motion": "bends ScCl₆ groups"}, {"frequency_cm-1": 164, "symmetry": "Eu (⊥ c)", "relative_intensity": 10, "raman_active": false, "kinetic_energy": "Cl 80%, Sc 19%", "motion": "bends ScCl₆ groups"}, {"frequency_cm-1": 168, "symmetry": "A1g", "relative_intensity": null, "raman_active": true, "kinetic_energy": "Cl 99%", "motion": "bends ScCl₆ groups"}, {"frequency_cm-1": 183, "symmetry": "A2u (∥ c)", "relative_intensity": 9, "raman_active": false, "kinetic_energy": "Cl 80%, Sc 16%", "motion": "bends ScCl₆ groups"}, {"frequency_cm-1": 198, "symmetry": "Eg", "relative_intensity": null, "raman_active": true, "kinetic_energy": "Li 53%, Cl 47%"}, {"frequency_cm-1": 213, "symmetry": "Eu (⊥ c)", "relative_intensity": 28, "raman_active": false, "kinetic_energy": "Li 59%, Cl 39%"}, {"frequency_cm-1": 218, "symmetry": "Eg", "relative_intensity": null, "raman_active": true, "kinetic_energy": "Cl 95%", "motion": "stretches Sc–Cl antisymmetrically"}, {"frequency_cm-1": 235, "symmetry": "Eg", "relative_intensity": null, "raman_active": true, "kinetic_energy": "Cl 60%, Li 40%", "motion": "stretches Sc–Cl antisymmetrically"}, {"frequency_cm-1": 249, "symmetry": "A2u (∥ c)", "relative_intensity": 60, "raman_active": false, "kinetic_energy": "Cl 49%, Li 48%"}, {"frequency_cm-1": 270, "symmetry": "A1g", "relative_intensity": null, "raman_active": true, "kinetic_energy": "Cl 64%, Li 36%", "motion": "stretches Sc–Cl symmetrically"}, {"frequency_cm-1": 286, "symmetry": "Eu (⊥ c)", "relative_intensity": 100, "raman_active": false, "kinetic_energy": "Sc 61%, Cl 38%", "motion": "stretches Sc–Cl antisymmetrically"}, {"frequency_cm-1": 289, "symmetry": "A1g", "relative_intensity": null, "raman_active": true, "kinetic_energy": "Cl 98%", "motion": "stretches Sc–Cl symmetrically"}, {"frequency_cm-1": 316, "symmetry": "Eu (⊥ c)", "relative_intensity": 20, "raman_active": false, "kinetic_energy": "Sc 55%, Cl 30%", "motion": "stretches Sc–Cl antisymmetrically"}, {"frequency_cm-1": 323, "symmetry": "A1g", "relative_intensity": null, "raman_active": true, "kinetic_energy": "Li 61%, Cl 39%"}, {"frequency_cm-1": 329, "symmetry": "A2u (∥ c)", "relative_intensity": 7, "raman_active": false, "kinetic_energy": "Sc 50%, Cl 29%, Li 21%", "motion": "stretches Sc–Cl antisymmetrically"}, {"frequency_cm-1": 364, "symmetry": "A2u (∥ c)", "relative_intensity": 0, "raman_active": false, "kinetic_energy": "Sc 58%, Cl 29%", "motion": "stretches Sc–Cl antisymmetrically"}]}, "structure": {"cell": {"a": 7.224, "c": 35.647}, "sites": [["Cs", "6c", 0, 0, 0.1261], ["Cs", "6c", 0, 0, 0.2893], ["Li", "6c", 0, 0, 0.4109], ["Sc", "3a", 0, 0, 0], ["Sc", "3b", 0, 0, 0.5], ["Cl", "18h", 0.1588, 0.8412, 0.4583], ["Cl", "18h", 0.1627, 0.8373, 0.0401]], "relaxed_in": "r²SCAN+rVV10", "starting_structure": "a measured one from the Crystallography Open Database"}, "ground_state": {"method": "r²SCAN+rVV10", "program": "dft", "energy_above_hull_meV_per_atom": 0, "magnetic_order": "none"}, "notes_on_the_results": {"notes": ["The Born charges, as means over directions and each element's atoms, are 1.35 for Cs, 1.27 for Li, 3.48 for Sc and −1.24 for Cl. A line's dipole needn't follow from the mean Born charges, since their principal values run from −2.11 to −0.84 for Cl."]}, "run_times": {"this_property": ["r²SCAN+rVV10 finite-difference Γ-point phonons with their ground state (20 atoms, 25 k-points): 79 s on 16 vCPUs (AMD EPYC).", "r²SCAN DFPT permittivity and Born charges with their ground state (20 atoms, 25 k-points, further k-points of its own for the field's response): 18 s on 16 vCPUs (AMD EPYC).", "Together these used 26 vCPU-minutes."]}}